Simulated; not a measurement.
{"what": "The passage of one Se atom through monolayer 1H-WS₂ with no defect.", "series": ["Non-metal atoms through monolayer 1H-WS₂ with no defect (the atom changes)", "Se atoms through openings in monolayer 1H-WS₂ (the opening changes)", "Se atoms through sheets with no defect (the sheet changes)"], "method": "Plane-wave PAW DFT in VASP 6.6.1, with Gaussian smearing of 0.01 eV, and a correction of the energy for the cell's dipole. Structures, and every value that names no other method, are from r²SCAN+rVV10 on Γ alone, at its own lattice constant. Structures, paths and vibrations are on quicker settings (450 eV, coarser grids and softer datasets), and the values under energies are single points at 500 eV. At each minimum and top the next lower total moment was tried too. So was the next higher, if the free guest and the empty sheet have that much, if moments were opposed, or if the gap for turning a spin was under 1.2 eV. Where a low-lying state had two or more unpaired electrons on separate atoms, one start with those opposed was tried as well. The values of HSE06+D3(BJ), rev-vdW-DF2, RPBE+D3(0) are single points at those structures, from r²SCAN+rVV10's lowest spin state and any of another total within 0.4 eV, and not their own minima or saddles. D3 is added by the library dftd3, with no three-body term. Each value under energies includes the change that r²SCAN+rVV10 gave on a shifted 2×2 k-mesh. The periodic cell is neutral, with one guest, and the sheet free-standing, with no substrate or field. Spin is collinear, with no spin–orbit coupling. Energies are static, with no zero-point or thermal terms, except where they say so.", "search": "The learned potential PET-MAD-S 1.6 proposed the structures: it dropped the atom on up to ten spots of each face (or of one, where they're alike) and put it at 16 random places in the sheet, all within 2.4 Å of the cell's middle, and relaxed 12 ways through, of which 3 had their minima relaxed in DFT. The minima and tops given here were then relaxed in r²SCAN+rVV10, with every atom free and the cell fixed, by our own optimiser. A hop's images were roughly relaxed across it, each with a spring to its proposed place, and its saddle was then converged with no spring. A saddle's order was tested only in the guest's own vibrations. The atom was also dropped on any of the usual sites that those lacked in r²SCAN+rVV10 itself, and straight over the potential's best landing if that lay within the sheet and no other drop had reached it. The path is the lowest over all those hops, which may be joined through copies by symmetry. Hops that looked far lower than the highest weren't climbed. No path was tried on which the atom stays behind in place of one of the sheet's, or carries one away, so a lower route may exist.", "lab_check": "This kind missed its only measured barrier: r²SCAN+rVV10 gives 4.2 eV for H through flat graphene, four times the 1.0 eV that one lab infers for it (Sun et al., arXiv:1912.09220), perhaps of another process. H's binding to graphene is within 3% of a value inferred from its lifetime on graphite, and Si's bond in graphene's vacancy within 4% of its imaged length. Six of seven observed sites or moments are right. The exception is H on h-BN, which is seen on B in a thin film, and here rests unbonded. Nothing is checked for the chalcogenides, or for a barrier at a defect.", "known_errors": "The search can miss a lower path or minimum. Two random cases that were searched again, harder and from another seed, gave the same within 1 meV, which is too few to say how often. The cell's size is still untested for atoms. The other functionals are at the main one's lattice constant, so part of their spread is strain. In graphene and h-BN, RPBE gains about 0.8 eV for each Å by which the sheet's bonds lengthen in all, which can be most of a low barrier, and rev-vdW-DF2 a third of that. ", "definitions": "A minimum counts if the guest has pulled none of the sheet's atoms from its place, or else only where no other was found. A landing is the lowest such one that an atom dropped from that side relaxed into, which can lie within the sheet, or any lower one on the paths at over 2.1 Å from the middle on that side, if the way from there has the same top. A barrier is the path's top over that landing, so it leaves out the energy to get away again afterwards. The binding energy is the free atom's and the empty sheet's, less that of the deepest minimum that counts, which needn't lie on the path. A height is over the sheet's middle plane, as that lies about the atom.", "empty_sheet": {"cell": "W27S54", "lattice_constant_A": 3.175, "faces_are_alike": true, "widest_straight_channel_radius_to_the_nuclei_A": 1.83, "cell_moment_muB": 0, "gap_between_the_cells_levels_at_Γ_eV": {"r²SCAN+rVV10": 1.95, "HSE06+D3(BJ)": 2.32}}, "free_atom_moment_muB": {"r²SCAN+rVV10": 2.0, "HSE06+D3(BJ)": 2.0, "rev-vdW-DF2": 2.0, "RPBE+D3(0)": 2.0}, "outcome": "In r²SCAN+rVV10 the top lies 6.2 eV over the free atom, so a landed atom leaves the sheet more easily than it passes, unless leaving has as high a barrier, which wasn't calculated.", "energies": {"barrier_from_above_eV": {"r²SCAN+rVV10": 7.57, "HSE06+D3(BJ)": 7.28, "rev-vdW-DF2": 7.15, "RPBE+D3(0)": 7.58}, "binding_energy_eV": {"r²SCAN+rVV10": 1.35, "HSE06+D3(BJ)": 1.46, "rev-vdW-DF2": 1.5, "RPBE+D3(0)": 1.39}, "top_over_the_free_atom_eV": {"r²SCAN+rVV10": 6.22, "HSE06+D3(BJ)": 5.81, "rev-vdW-DF2": 5.65, "RPBE+D3(0)": 6.18}}, "agreement": {"barrier_from_above": "The 4 functionals span 0.43 eV (6% of r²SCAN+rVV10's value), and agree on the sign.", "binding_energy": "The 4 functionals span 0.15 eV (11% of r²SCAN+rVV10's value), and agree on the sign.", "top_over_the_free_atom": "The 4 functionals span 0.57 eV (9% of r²SCAN+rVV10's value), and agree on the sign."}, "the_guest's_vibrations_per_cm": {"about": "Harmonic, and negative where imaginary. The sheet is held still, so the top's lowest, which is taken as the one along the path, can be real. Those under about 100, or 200 for H, are within the noise.", "at_the_landing_from_above": [62, 65, 250], "at_the_top": [142, 227, 323]}, "what_zero_point_energy_would_add_to_the_barrier_eV": 0.01, "rates": {"about": "Passages a second of an atom at the upper landing, by harmonic transition-state theory with no tunnelling: the prefactor times exp(−barrier/kT). The prefactor has only the guest's own vibrations and zero-point energy, with the sheet held still and soft or imaginary modes taken as at least 50 cm⁻¹, so it's rough, by a factor of ten or more. It leaves out getting away on the far side, and the atom's leaving, pairing or etching the sheet by easier ways.", "at_25_C": {"log10_of_the_prefactor_per_s": 11.6, "log10_of_the_rate_per_s": {"r²SCAN+rVV10": -116.4, "HSE06+D3(BJ)": -111.5, "rev-vdW-DF2": -109.3, "RPBE+D3(0)": -116.5}, "spread_in_decades": 7.3}, "at_400_C": {"log10_of_the_prefactor_per_s": 11.6, "log10_of_the_rate_per_s": {"r²SCAN+rVV10": -45.1, "HSE06+D3(BJ)": -42.9, "rev-vdW-DF2": -41.9, "RPBE+D3(0)": -45.1}, "spread_in_decades": 3.2}}, "landing_from_above": {"height_A": 3.61, "nearest_neighbours_A": {"S": [2.1]}, "moment_in_the_guest's_paw_sphere_muB": 0.0, "guest_bader_charge_e": -0.09, "largest_move_of_a_sheet_atom_A": 0.05, "cell_moment_muB": 0, "gap_between_the_cells_levels_at_Γ_eV": {"r²SCAN+rVV10": 1.81, "HSE06+D3(BJ)": 2.23}}, "top_of_the_path": {"height_A": 0.25, "nearest_neighbours_A": {"S": [2.27, 2.43], "W": [2.43, 2.44, 2.45]}, "moment_in_the_guest's_paw_sphere_muB": 0.0, "guest_bader_charge_e": -0.12, "largest_move_of_a_sheet_atom_A": 1.4, "sheet_bonds_opened": ["S–W from 2.41 to 4.24 Å", "S–W from 2.41 to 4.11 Å"], "sheet_bonds_made": ["S–W from 3.98 to 2.57 Å", "S–W from 3.98 to 2.59 Å"], "cell_moment_muB": 0, "gap_between_the_cells_levels_at_Γ_eV": {"r²SCAN+rVV10": 0.55, "HSE06+D3(BJ)": 0.75}, "energy_of_deforming_the_sheet_alone_eV": 8.85}, "path": {"about": "From above to below, in r²SCAN+rVV10 on the quicker settings and the coarser mesh. Energies count from the landing from above, and the images' include the smearing's entropy. Images are only roughly relaxed, on springs, and can lie a few per cent over a saddle. Of two humps in a hop that mirror each other only one was climbed.", "steps": [{"minimum_eV": 0.0, "height_A": 3.61, "nearest_neighbours_A": {"S": [2.1]}}, {"hop": "not climbed, as it looked far lower than the highest"}, {"minimum_eV": 2.49, "height_A": 2.1, "nearest_neighbours_A": {"S": [2.11], "W": [2.6, 2.61]}}, {"hop": "not climbed, as it looked far lower than the highest"}, {"minimum_eV": 0.75, "height_A": 1.65, "nearest_neighbours_A": {"S": [2.07], "W": [2.51, 2.52, 2.52]}}, {"hop": "climbed", "top_eV": 7.29, "images_height_A": [1.65, 1.41, 1.25, 1.15, 0.75, 0.25, 0.0], "images_eV": [0.75, 1.69, 4.6, 5.87, 6.72, 7.29, 7.12], "images_cell_moment_muB": [0.0, 0.0, 0.0, 2.0, 0.0, 0.0, 0.0]}, {"minimum_eV": 7.12, "height_A": 0.0, "nearest_neighbours_A": {"S": [2.34, 2.34], "W": [2.44, 2.46, 2.46]}}, {"hop": "a copy of another by symmetry", "top_eV": 7.29, "images_height_A": [-0.0, -0.25, -0.75, -1.15, -1.25, -1.41, -1.65], "images_eV": [7.12, 7.29, 6.72, 5.87, 4.6, 1.69, 0.75], "images_cell_moment_muB": [0.0, 0.0, 0.0, 2.0, 0.0, 0.0, 0.0]}, {"minimum_eV": 0.75, "height_A": -1.65, "nearest_neighbours_A": {"S": [2.07], "W": [2.51, 2.52, 2.52]}}, {"hop": "not climbed, as it looked far lower than the highest"}, {"minimum_eV": 2.49, "height_A": -2.1, "nearest_neighbours_A": {"S": [2.11], "W": [2.6, 2.61]}}, {"hop": "not climbed, as it looked far lower than the highest"}, {"minimum_eV": 0.0, "height_A": -3.61, "nearest_neighbours_A": {"S": [2.1]}}], "higher_paths_tops_eV": [8.08, 8.12, 9.43]}, "structures": {"about": "Cartesian positions in Å, from r²SCAN+rVV10, of the guest and then of 24 of the sheet's atoms about its way.", "cell": [[14.286, 8.248, 0.0], [-14.286, 8.248, 0.0], [0.0, 0.0, 17.0]], "empty": ["W 3.17 1.83 0.00", "S -3.17 3.67 1.56", "S -3.17 3.67 -1.56", "W 0.00 1.83 0.00", "S 1.59 0.92 1.56", "S 1.59 0.92 -1.56", "W -1.59 4.58 0.00", "S 0.00 3.67 1.56", "S 0.00 3.67 -1.56", "W 1.59 4.58 0.00", "W 0.00 -3.67 0.00", "W -1.59 -0.92 0.00", "S 0.00 -1.83 1.56", "S 0.00 -1.83 -1.56", "W 1.59 -0.92 0.00", "S 3.17 -1.83 1.56", "S 3.17 -1.83 -1.56", "S -3.17 -1.83 1.56", "S -3.17 -1.83 -1.56", "S -4.76 0.92 1.56", "S -4.76 0.92 -1.56", "W -3.17 1.83 0.00", "S -1.59 0.92 1.56", "S -1.59 0.92 -1.56"], "landing_from_above": ["Se -1.59 0.92 3.61", "W 3.18 1.83 0.00", "S -3.18 3.67 1.56", "S -3.18 3.68 -1.57", "W 0.03 1.85 -0.01", "S 1.59 0.92 1.56", "S 1.60 0.91 -1.57", "W -1.59 4.58 0.00", "S 0.00 3.67 1.56", "S 0.00 3.68 -1.57", "W 1.59 4.59 0.00", "W 0.00 -3.67 0.00", "W -1.59 -0.95 -0.01", "S 0.00 -1.83 1.56", "S 0.01 -1.84 -1.57", "W 1.58 -0.91 0.00", "S 3.17 -1.83 1.56", "S 3.18 -1.83 -1.56", "S -3.17 -1.84 1.56", "S -3.18 -1.84 -1.57", "S -4.76 0.92 1.56", "S -4.77 0.91 -1.57", "W -3.20 1.85 -0.01", "S -1.59 0.92 1.51", "S -1.59 0.92 -1.54"], "top_of_the_path": ["Se -0.91 1.30 0.26", "W 3.50 1.58 0.00", "S -3.16 3.65 1.56", "S -3.13 3.61 -1.49", "W 1.20 2.54 0.04", "S 1.82 0.78 1.59", "S 1.75 0.81 -1.56", "W -1.61 4.73 0.03", "S 0.02 3.94 1.62", "S -0.01 3.88 -1.54", "W 1.54 5.00 0.02", "W -0.03 -3.64 -0.01", "W -1.71 -0.98 -0.04", "S -0.04 -1.80 1.54", "S -0.03 -1.82 -1.56", "W 1.67 -1.02 -0.01", "S 3.25 -1.89 1.56", "S 3.24 -1.88 -1.59", "S -3.26 -1.91 1.53", "S -3.27 -1.91 -1.58", "S -4.92 0.83 1.58", "S -4.86 0.86 -1.55", "W -3.30 1.70 0.06", "S -2.08 0.87 2.15", "S -1.95 0.72 -1.86"]}, "run_times": ["r²SCAN+rVV10 relaxations of the perfect sheet's unit in VASP, at eight lattice constants (3 atoms): 508 s on 32 vCPUs (AMD EPYC).", "r²SCAN+rVV10 relaxation in VASP, with any trials of other spin states, 12 runs (81 to 82 atoms): 286 to 10,852 s each on 32 vCPUs (AMD EPYC, Intel Xeon).", "a search for resting places and paths, by the learned potential PET-MAD-S 1.6 (82 atoms): 1,386 s on 8 vCPUs (Intel Xeon).", "r²SCAN+rVV10 relaxation of one image across its path, in VASP, 56 runs (82 atoms): 1,217 to 15,323 s each on 16 vCPUs (AMD EPYC, Intel Xeon).", "r²SCAN+rVV10 search for the lowest crossing of two spin states, in VASP, 7 runs (82 atoms): 2,148 to 12,645 s each on 32 vCPUs (AMD EPYC, Intel Xeon).", "r²SCAN+rVV10 search for a saddle in VASP, with the guest's vibrations and any trials of other spin states there, 3 runs (82 atoms): 3,047 to 9,320 s each on 32 vCPUs (AMD EPYC, Intel Xeon).", "single points in VASP, with any trials of other spin states, by r²SCAN+rVV10, rev-vdW-DF2, RPBE+D3(0), 3 runs (81 to 82 atoms): 3,449 to 10,606 s each on 16 vCPUs (AMD EPYC, Intel Xeon).", "single points in VASP, with any trials of other spin states, by r²SCAN+rVV10, HSE06+D3(BJ), 3 runs (81 to 82 atoms): 1,791 to 12,642 s each on 32 vCPUs (AMD EPYC, Intel Xeon).", "single points in VASP, with any trials of other spin states, by r²SCAN+rVV10 (81 atoms): 12,040 s on 16 vCPUs (Intel Xeon).", "the guest's vibrations by finite differences, in r²SCAN+rVV10, in VASP (82 atoms): 1,346 s on 16 vCPUs (AMD EPYC).", "single points in VASP, with any trials of other spin states, by r²SCAN+rVV10, rev-vdW-DF2, RPBE+D3(0) (1 atoms): 670 s on 8 vCPUs (AMD EPYC).", "single points in VASP, with any trials of other spin states, by r²SCAN+rVV10, HSE06+D3(BJ) (1 atoms): 499 s on 8 vCPUs (AMD EPYC).", "single points in VASP, with any trials of other spin states, by r²SCAN+rVV10 (1 atoms): 141 s on 8 vCPUs (AMD EPYC)."]}